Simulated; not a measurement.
{"formula": "Ba2IrN", "space_group": "I-42d", "property": "orbital make-up of the electronic states", "method": {"name": "r²SCAN+rVV10, with Löwdin's projections of the states", "program": "our DFT code", "known_error": "In our tests on 61 crystals, our DFT code and VASP agreed within 0.05 eV on a centre and 1 point on a share nine times in ten, but another choice of orbitals often changes a share by 10 to 60% of itself, and typically moves a centre by 0.1 eV, or by 0.3 for an early metal's d and 0.7 for a metal's p."}, "notes": ["Our DFT code projects the states on free atoms' orbitals, made orthogonal by Löwdin's method, and our own script averages over energy, so counts and shares are approximate.", "A shell's centre is the mean energy of the middle 80% of its filled states, over all its element's atoms, and its marks are the means around their 10% and 90% points. Its count includes its share of the bonds, so a formally empty shell has one too.", "What a shell has below the lowest energy that is counted, as in the 2s bands of N, O and F, is left out, so its count can be short.", "Energies are from the Fermi level, and states are counted down to −12 eV, or −17 for Ba 5p. A shell may have gaps between its marks, so its centre is a mean and needn't be a level. Weight in a distant band can pull a mark far out, and the centre too.", "Densities of states are of both spins, and are converged to about 5%, except beside narrow peaks and in dips. Those at the Fermi level are averaged over about 0.1 eV, so beside a steep edge they take in its tail.", "The rest of the states lies in shells that aren't named, such as most elements' outer s, or in no orbital, as between the atoms. Most metals' empty p shells aren't projected on, so their neighbours' counts and shares take in part of that weight.", "The empty d shell of Ba is projected on for the shares, and not for the counts.", "The d shell of Ba is wide enough to take in part of the neighbours' states, so its weight at the Fermi level can be too high.", "These states are calculated without spin–orbit coupling, which would split Ba 5p and Ir 5d."], "values": {"filled_shells": {"Ba 5p": {"electrons_per_atom": 5.9, "centre_eV": -13.9, "lower_mark_eV": -14.4, "upper_mark_eV": -13.5}, "Ir 5d": {"electrons_per_atom": 7.8, "centre_eV": -2.92, "lower_mark_eV": -5.8, "upper_mark_eV": -1.6}, "N 2p": {"electrons_per_atom": 4.2, "centre_eV": -4.75, "lower_mark_eV": -7.3, "upper_mark_eV": -1.8}}, "states_at_the_fermi_level_per_eV_per_atom": 0.57, "mean_states_per_eV_per_atom_in_ranges_from_the_fermi_level": {"−1.5 to 0 eV": 0.46, "−0.3 to 0 eV": 0.87, "0 to 0.3 eV": 0.39, "0 to 1.5 eV": 0.58}, "shares_at_the_fermi_level_percent": {"Ba 5d": 56, "Ir 5d": 16, "N 2p": 8, "the rest": 20}, "states_at_the_fermi_level_per_eV_per_atom_of_its_element": {"Ba 5d": 0.64, "Ir 5d": 0.36, "N 2p": 0.17}}, "structure": {"cell": {"a": 11.274, "c": 3.782}, "sites": [["Ba", "8d", 0.4592, 0.25, 0.125], ["Ir", "4a", 0, 0, 0], ["N", "4b", 0, 0, 0.5]], "relaxed_in": "r²SCAN+rVV10", "starting_structure": "a calculated one from the Open Quantum Materials Database"}, "ground_state": {"method": "r²SCAN+rVV10", "program": "our DFT code", "energy_above_hull_meV_per_atom": 29, "magnetic_order": "none"}, "notes_on_the_results": {"notes": ["Within 1.5 eV of the Fermi level the density of states, per eV and atom and averaged over about 0.1 eV, is highest (1.25) at the upper end of that range. Within 1.5 eV of the Fermi level it is lowest (0.21) at −1.20 eV.", "The remaining notes are on the crystal's structure and ground state.", "The crystal lies 29 meV per atom above another structure of this formula, one from Alexandria in space group P4/mmm."]}, "run_times": {"this_property": ["Our DFT code, r²SCAN+rVV10 single point with density of states, 2 runs (8 atoms, 10×10×10 k-mesh, 18×18×18 k-mesh for the density of states): 66 s to 2.2 min each on 16 vCPUs.", "Of these, the runs added for the analysis of the shells (methods run: r²SCAN+rVV10) used 18 vCPU-minutes.", "Of these, the runs added for the analysis of the Fermi level (methods run: r²SCAN+rVV10) used 36 vCPU-minutes.", "A calculation may also rest on runs that weren't added for it."]}}